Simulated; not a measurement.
{"formula": "NiPd2", "space_group": "I4/mmm", "property": "electric field gradients and quadrupole couplings", "method": {"name": "r²SCAN", "program": "our DFT code", "known_error": "In our tests on 74 crystals, none a known magnet or with a U, 83 quadrupole couplings lay typically 10% from the measured ones, but small ones can be far off, and in four salts with nearly degenerate d orbitals Fe's Mössbauer splittings were mostly 1.6 to 3 times too large."}, "notes": ["The gradients are for atoms at rest. Vzz is the tensor's principal value of largest size. A coupling is the size of eQVzz/h, for the isotope's tabulated quadrupole moment Q (Stone, IAEA, INDC(NDS)-0833, 2021).", "The gradient at Pd is what is left of large parts that cancel. In our repeats of gradients over 0.3 × 10²¹ V/m² that passed our other checks, our DFT code's and VASP's sizes differed by over a quarter at 3 of 36 sites of Pd and 12 of 55 of Pt.", "The gradient at Ni is less sure than the known error says. In our repeats of gradients over 0.3 × 10²¹ V/m² that passed our other checks, our DFT code's and VASP's sizes differed by over a quarter at 17 of 48 sites of Ni and 12 of 44 of Ir, against 4% of all others.", "The gradients are those of the magnetic state, whose order, uneven filling of the orbitals or slight distortion can give a site a gradient or an asymmetry that the structure's symmetry forbids. Where it makes a site's atoms differ, the largest is given. An NQR line leaves out the hyperfine field of that order, which would split it.", "The remaining notes are on the crystal's structure and ground state.", "r²SCAN can give a metal moments that are too large, or that the real one lacks, and can choose the wrong order."], "caution": "Some of these results are doubtful; see the notes after them.", "structure": {"cell": {"a": 2.742, "c": 10.868}, "sites": [["Ni", "2a", 0, 0, 0], ["Pd", "4e", 0, 0, 0.3438]], "relaxed_in": "r²SCAN", "starting_structure": "a calculated one from the Alexandria database"}, "values": {"sites": {"Ni": {"Vzz_1e21_V_per_m2": 4.66, "asymmetry": 0.0, "Vzz_axis": "along c", "isotope": "61Ni", "quadrupole_coupling_size_MHz": 18.3, "highest_NQR_line_MHz": 9.13}, "Pd": {"Vzz_1e21_V_per_m2": 0.5, "asymmetry": 0.0, "isotope": "105Pd", "quadrupole_coupling_size_MHz": 7.91, "highest_NQR_line_MHz": 2.37}}}, "ground_state": {"method": "r²SCAN", "program": "our DFT code", "energy_above_hull_meV_per_atom": 4, "magnetic_order": "ferromagnetic"}, "notes_on_the_results": {"notes": ["By Löwdin's projections, Ni's d orbitals hold 8.68 electrons, and dxy + dx²−y² − (dxz + dyz)/2 − dz² is +0.17, with z along the axis of Vzz. These counts move charge from anions to cations, so they compare only between sites with like neighbours, and to about 0.03 electron. A positive imbalance makes Vzz more positive, but uneven p orbitals, which aren't counted, often outweigh it.", "At Pd, a coarser mesh of k-points may change the gradient by up to a quarter, or by 0.04 × 10²¹ V/m² where it is small."]}, "run_times": {"this_property": ["Our DFT code, r²SCAN single point with electric field gradients, 2 runs (3 atoms, spin-polarised): 38 s (10,800 k-points) and 66 s (24,696 k-points) on 16 vCPUs (AMD EPYC).", "Our DFT code, r²SCAN single point (3 atoms, 6,400 k-points, spin-polarised): 86 s on 4 vCPUs (AMD EPYC).", "Together these used 33 vCPU-minutes."]}}